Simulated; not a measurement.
{"formula": "K2CuCl3", "space_group": "Pnma", "property": "lattice thermal conductivity", "of": {"temperature_K": 300}, "method": {"name": "the phonons' Boltzmann equation with three-phonon, four-phonon and isotope scattering, and wave-like tunnelling between branches, on forces from r²SCAN+rVV10", "program": "The DFT code, phono3py 4.13 and FourPhonon 1.3, with our own scripts for the force constants", "known_error": "In our tests near 300 K, some in PBEsol, crystals that were too anharmonic for this method or had imaginary modes came out at 0.3 to 4 times the measured value."}, "notes": ["The crystal is taken as perfectly ordered, and any mixing of its elements on one kind of site, as in a solid solution, would usually lower the conductivity, and greatly if their masses differ widely.", "An element's sites are numbered in the order in which the structure lists them.", "Wavevectors q are in the reciprocal axes of the conventional cell.", "The remaining notes are on the crystal's structure and ground state.", "r²SCAN+rVV10 puts Cu's and Ag's filled d levels too high, so such a compound's gap is typically 1 to 2 eV too narrow, and can close."], "caution": "Some of these results are doubtful; see the notes after them.", "structure": {"cell": {"a": 11.866, "b": 4.058, "c": 12.431}, "sites": [["K", "4c", 0.0133, 0.25, 0.1746], ["K", "4c", 0.174, 0.25, 0.5189], ["Cu", "4c", 0.2546, 0.25, 0.8014], ["Cl", "4c", 0.1346, 0.25, 0.9484], ["Cl", "4c", 0.2769, 0.25, 0.2107], ["Cl", "4c", 0.4405, 0.25, 0.8604]], "relaxed_in": "r²SCAN+rVV10", "starting_structure": "a calculated one from the Materials Project"}, "values": {"conductivity_W_per_m_K": null}, "ground_state": {"method": "r²SCAN+rVV10", "program": "dft", "energy_above_hull_meV_per_atom": 0, "magnetic_order": "none"}, "notes_on_the_results": {"notes": ["The conductivity isn't settled, since in displacements as large as thermal motion's at 300 K the cubic forces are 33.8% of the harmonic ones, and we trust force constants of the lattice at rest only up to 30%. Its phonons' widths are on average 7.3% of their frequencies. The fitted force constants give no imaginary phonon.", "The solution itself came to 0.84 W/(m K), as a mean over directions. That and the figures below may be far off, and count as no values. In our tests, crystals that were too anharmonic mostly came out at 0.4 to 0.9 times their measured conductivities, but CuI at 4 times. The force constants were fitted to the forces in 58 randomly displaced supercells, with Born charges found by perturbation theory with r²SCAN.", "By direction, the solution came to 0.80 W/(m K) along a, 1.01 along b and 0.71 along c.", "The heat capacity is 1.60 MJ/(m³ K). In displacements as large as classical thermal motion's, the cubic forces are 34% of the harmonic ones. The strongest bonds set that figure, which says little of a loosely held atom. Over all the modes, most of which carry little heat, the phonons' widths are on average 7.3% of their frequencies. Four-phonon collisions make 12% of the scattering of those that carry the heat.", "Half of the heat is carried by phonons below 33 cm⁻¹, and nine tenths below 104, in a spectrum that reaches 245. Half is carried by free paths of over 12 nm, in modes that hold 0.73% of the heat capacity. Half is carried by phonons that are faster than 1.9 km/s, and half by those that live longer than 5.3 ps. These medians follow whichever modes still carry the heat, so more scattering can raise them.", "By frequency, in steps of 20 cm⁻¹ from zero, the shares of the heat are 17, 43, 18, 5, 6, 5 and 3%, with 3% above 140. By branch, counted from the lowest at each wavevector, the first 6 carry 22, 21, 22, 4, 3 and 2%, and the other 66 together 25%.", "These are the 8 modes with the largest shares of the heat on this mesh of 325 wavevectors, each with its number of equivalent wavevectors, its frequency, speed and lifetime, and their joint share: branch 3 at q = (0, 0, 1/5), ×2, 21 cm⁻¹, 3.9 km/s, 22 ps, 4.0%; branch 3 at q = (1/5, 0, 0), ×2, 22 cm⁻¹, 3.7 km/s, 18 ps, 3.2%; branch 3 at q = (0, 1/13, 0), ×2, 25 cm⁻¹, 3.8 km/s, 14 ps, 3.0%; branch 1 at q = (0, 1/13, 1/5), ×4, 16 cm⁻¹, 1.9 km/s, 35 ps, 2.9%; branch 3 at q = (1/5, 0, 1/5), ×4, 30 cm⁻¹, 3.6 km/s, 8.7 ps, 2.5%; branch 1 at q = (1/5, 1/13, 1/5), ×8, 20 cm⁻¹, 2.0 km/s, 14 ps, 2.2%; branch 3 at q = (1/5, 1/13, 0), ×4, 31 cm⁻¹, 3.5 km/s, 7.5 ps, 2.1%; branch 3 at q = (1/5, 1/13, 1/5), ×8, 37 cm⁻¹, 3.2 km/s, 4.7 ps, 2.0%. The modes nearest Γ also stand for the longer waves that the mesh misses, so their shares, and those of the lowest frequencies, depend on the mesh.", "It would be 11% higher without four-phonon scattering, the same with one isotope of each element, and 1% lower by relaxation times, which treat every collision as resisting the flow. Tunnelling between modes gives 30% of it, or 0.25 W/(m K), which is left out of the shares of the heat above. Our own correction for the longest sound waves, which phono3py's mesh samples poorly, gives 10% of the conductivity. In grains of 100 nm, whose walls scatter every phonon, it is 0.74 W/(m K), or 88% as much. That includes 0.25 W/(m K) of tunnelling, which was calculated again with the walls' scattering added to the modes' widths. Of the heat in those grains, tunnelling aside, half is carried below 37 cm⁻¹ and nine tenths below 110, and the lowest three branches carry 59%. With tunnelling, the conductivity within such a grain is 0.71 W/(m K) along a, 0.91 along b and 0.60 along c. Tunnelling isn't calculated again for the mean values without four-phonon scattering and with one isotope of each element, but is held at 0.25 W/(m K).", "By the fitted force constants, the lowest optical mode at Γ is 41 cm⁻¹, moving the atoms mostly along b, with 63% of its kinetic energy on Cu, 26% on Cl (20% on Cl2) and 11% on K (11% on K2); and the lowest mode of the waves that double the cell, at q = (1/2, 0, 0), is 27 cm⁻¹, moving the atoms mostly along b, with 38% of its kinetic energy on Cl (16% on Cl2 and 11% on Cl1), 35% on Cu and 26% on K (14% on K2 and 12% on K1). Under 40 cm⁻¹ the fit can be off by tens of cm⁻¹, and can hide a weak instability. A mode can be low because its atoms are heavy, so these shares needn't show which atom is held most loosely.", "At 300 K its phonons are strongly damped. Heat then also shifts their frequencies, which is left out, and can change the value by a third or more.", "A separate calculation of its harmonic spectrum, by frozen waves, found no imaginary mode at its own wavevectors."]}, "run_times": {"this_property": ["Drawing of randomly displaced supercells: 2 s on 4 vCPUs (AMD EPYC).", "r²SCAN+rVV10 single point, 54 runs: from 10 s (96 atoms, 1 k-point) to 38 s (120 atoms, 4 k-points) on 16 vCPUs (AMD EPYC), summing to 15 min.", "r²SCAN+rVV10 single point, 8 runs (72 atoms, 1 k-point): 18 to 23 s each on 4 vCPUs (AMD EPYC), summing to 2.8 min.", "r²SCAN DFPT permittivity and Born charges with their ground state (24 atoms, 32 k-points, further k-points of its own for the field's response): 45 s on 16 vCPUs (AMD EPYC).", "phono3py and FourPhonon, phonon Boltzmann transport with three-phonon scattering and randomly sampled four-phonon processes, after a fit of force constants to given forces (24 atoms, 325 three-phonon q-points): 5.2 min on 16 vCPUs (AMD EPYC).", "Together these used 5.7 vCPU-hours."]}}